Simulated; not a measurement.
{"formula": "Hf2Pd2Sn", "space_group": "P4/mbm", "property": "orbital make-up of the electronic states", "method": {"name": "r²SCAN, with Löwdin's projections of the states", "program": "our DFT code", "known_error": "In our tests on 61 crystals, our DFT code and VASP agreed within 0.05 eV on a centre and 1 point on a share nine times in ten, but another choice of orbitals often changes a share by 10 to 60% of itself, and typically moves a centre by 0.1 eV, or by 0.3 for an early metal's d and 0.7 for a metal's p."}, "notes": ["Our DFT code projects the states on free atoms' orbitals, made orthogonal by Löwdin's method, and our own script averages over energy, so counts and shares are approximate.", "A shell's centre is the mean energy of the middle 80% of its filled states, over all its element's atoms, and its marks are the means around their 10% and 90% points. Its count includes its share of the bonds, so a formally empty shell has one too.", "Energies are from the Fermi level, and states are counted down to −12 eV, or −17 for Hf 5d, Sn 5s and Sn 5p. A shell may have gaps between its marks, so its centre is a mean and needn't be a level. Weight in a distant band can pull a mark far out, and the centre too.", "Densities of states are of both spins, and are converged to about 5%, except beside narrow peaks and in dips. Those at the Fermi level are averaged over about 0.1 eV, so beside a steep edge they take in its tail.", "The rest of the states lies in shells that aren't named, such as most elements' outer s, or in no orbital, as between the atoms. Most metals' empty p shells aren't projected on, so their neighbours' counts and shares take in part of that weight.", "These states are calculated without spin–orbit coupling, which would split Hf 5d and Sn 5p."], "structure": {"cell": {"a": 7.413, "c": 3.446}, "sites": [["Hf", "4g", 0.1681, 0.6681, 0], ["Pd", "4h", 0.3706, 0.8706, 0.5], ["Sn", "2b", 0, 0, 0.5]], "relaxed_in": "r²SCAN", "starting_structure": "a calculated one from the Alexandria database"}, "values": {"filled_shells": {"Hf 5d": {"electrons_per_atom": 2.9, "centre_eV": -2.87, "lower_mark_eV": -5.9, "upper_mark_eV": -0.5}, "Pd 4d": {"electrons_per_atom": 9.2, "centre_eV": -4.25, "lower_mark_eV": -5.5, "upper_mark_eV": -2.7}, "Sn 5s": {"electrons_per_atom": 1.3, "centre_eV": -8.12, "lower_mark_eV": -9.8, "upper_mark_eV": -3.0}, "Sn 5p": {"electrons_per_atom": 2.9, "centre_eV": -3.48, "lower_mark_eV": -6.3, "upper_mark_eV": -1.0}}, "states_at_the_fermi_level_per_eV_per_atom": 0.4, "mean_states_per_eV_per_atom_in_ranges_from_the_fermi_level": {"−1.5 to 0 eV": 0.48, "−0.3 to 0 eV": 0.38, "0 to 0.3 eV": 0.39, "0 to 1.5 eV": 0.62}, "shares_at_the_fermi_level_percent": {"Hf 5d": 61, "Pd 4d": 13, "Sn 5p": 9, "Sn 5s": 1, "the rest": 15}, "states_at_the_fermi_level_per_eV_per_atom_of_its_element": {"Hf 5d": 0.62, "Pd 4d": 0.14, "Sn 5s": 0.025, "Sn 5p": 0.19}}, "ground_state": {"method": "r²SCAN", "program": "our DFT code", "energy_above_hull_meV_per_atom": 65, "magnetic_order": "none"}, "notes_on_the_results": {"notes": ["Within 1.5 eV of the Fermi level the density of states, per eV and atom and averaged over about 0.1 eV, is highest (1.20) at +0.95 eV. It stays above half of that from +0.73 to +1.18 eV. Within 1.5 eV of the Fermi level it is lowest (0.31) at +0.45 eV.", "The remaining notes are on the crystal's structure and ground state.", "Another structure of this formula, one built by analogy in space group P4_2/mnm, lies 28 meV per atom below the crystal."]}, "run_times": {"this_property": ["Our DFT code, r²SCAN single point with density of states (10 atoms, 250 k-points, 1,539-point k-mesh for the density of states): 14 s on 16 vCPUs (AMD EPYC)."]}}